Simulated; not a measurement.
{"formula": "Cs2TeBr6", "space_group": "Fm-3m", "property": "phonon spectrum", "method": {"name": "harmonic phonons by finite displacements in r²SCAN+rVV10", "program": "The DFT code for the forces and phonopy 4.13 for the interpolation, with our own scripts for the force constants and sums", "known_error": "In our tests of r²SCAN on insulators without moments, the highest optical frequency at Γ, without any longitudinal shift, was typically 1.3% from the measured one (91 crystals) and the entropy at 298 K 1.2% (62), with nine in ten within about 6 and 4%, but one soft polar mode was 30% too low."}, "notes": ["The force constants are from frozen waves at 6 distinct wavevectors, on a superlattice that is at least 21 Å across.", "The LO–TO splitting is from Born charges and ε∞ found by perturbation theory with r²SCAN.", "The optical frequencies at Γ are without the shift of the longitudinal modes.", "The sums over the modes are given whether or not the crystal survives to each temperature, and leave out anharmonicity and thermal expansion.", "An instability between the calculated wavevectors could be missed, as could a weak one to a uniform strain.", "The Debye temperature is that of a Debye spectrum with the same mean frequency, and can lie far from the usual one, which rests on the sound waves.", "The dispersion's lines are in the reciprocal axes of the conventional cell, and run from Γ up to the wave that doubles the primitive cell. A point with * is interpolated, which is least sure for the lowest branches, and can make a real mode imaginary. At ζ = 0 the longitudinal modes have their shift for that direction.", "The values leave out spin–orbit coupling.", "The remaining notes are on the crystal's structure and ground state.", "The gap of a halide in r²SCAN+rVV10 is typically 25 to 35% too narrow, by our tests."], "structure": {"cell": {"a": 10.866}, "sites": [["Cs", "8c", 0.25, 0.25, 0.25], ["Te", "4a", 0, 0, 0], ["Br", "24e", 0.2499, 0, 0]], "relaxed_in": "r²SCAN+rVV10", "starting_structure": "a measured one from the Crystallography Open Database"}, "values": {"has_imaginary_modes": false, "highest_frequency_cm-1": 220, "optical_frequencies_at_gamma_cm-1": [35, 35, 35, 46, 46, 46, 54, 54, 54, 67, 67, 67, 88, 88, 88, 91, 91, 91, 148, 148, 176, 190, 190, 190], "highest_longitudinal_frequency_at_gamma_cm-1": 220, "frequencies_at_zone_boundary_cm-1": {"L": [25, 25, 37, 37, 45, 48, 51, 51, 53, 54, 54, 56, 62, 71, 71, 82, 82, 87, 87, 88, 91, 153, 153, 172, 173, 173, 220], "X": [36, 36, 36, 39, 39, 47, 49, 49, 52, 59, 59, 61, 69, 71, 71, 82, 82, 82, 85, 85, 92, 149, 160, 171, 186, 186, 188]}, "dispersion_cm-1": {"(ζ, 0, 0)": {"ζ = 0": [0, 0, 0, 35, 35, 35, 46, 46, 46, 54, 54, 63, 67, 67, 67, 88, 88, 88, 91, 91, 91, 148, 148, 176, 190, 190, 220], "ζ = 1/2": [22, 22, 33, 35, 40, 40, 46, 48, 48, 54, 54, 63, 68, 68, 68, 85, 87, 87, 88, 88, 91, 149, 153, 173, 188, 188, 207], "ζ = 1": [36, 36, 36, 39, 39, 47, 49, 49, 52, 59, 59, 61, 69, 71, 71, 82, 82, 82, 85, 85, 92, 149, 160, 171, 186, 186, 188]}, "(ζ, ζ, 0)": {"ζ = 0": [0, 0, 0, 35, 35, 35, 46, 46, 46, 54, 54, 63, 67, 67, 67, 88, 88, 88, 91, 91, 91, 148, 148, 176, 190, 190, 220], "ζ = 1/2": [24, 32, 37, 40, 43, 43, 48, 48, 53, 54, 55, 58, 66, 68, 73, 81, 85, 87, 88, 88, 88, 152, 153, 172, 173, 188, 211], "ζ = 1": [36, 36, 36, 39, 39, 47, 49, 49, 52, 59, 59, 61, 69, 71, 71, 82, 82, 82, 85, 85, 92, 149, 160, 171, 186, 186, 188]}, "(ζ, ζ, ζ)": {"ζ = 0": [0, 0, 0, 35, 35, 35, 46, 46, 46, 54, 54, 63, 67, 67, 67, 88, 88, 88, 91, 91, 91, 148, 148, 176, 190, 190, 220], "ζ = 1/4*": [17, 17, 31, 38, 38, 39, 47, 47, 47, 55, 55, 62, 65, 69, 69, 85, 85, 89, 89, 89, 90, 150, 150, 174, 183, 183, 220], "ζ = 1/2": [25, 25, 37, 37, 45, 48, 51, 51, 53, 54, 54, 56, 62, 71, 71, 82, 82, 87, 87, 88, 91, 153, 153, 172, 173, 173, 220]}}, "density_of_states": {"bin_width_cm-1": 20, "percent_of_modes": [1, 14, 28, 12, 22, 0, 0, 7, 6, 6, 3, 0]}, "mean_frequency_cm-1": 85, "mean_frequency_by_element_cm-1": {"Cs": 49, "Te": 139, "Br": 89}, "debye_temperature_of_the_mean_frequency_K": 164, "widest_gap_cm-1": 56, "branch_groups": [{"branches": 15, "range_cm-1": [0, 73], "kinetic_energy_percent": {"Br": 56, "Cs": 39}}, {"branches": 6, "range_cm-1": [81, 92], "kinetic_energy_percent": {"Br": 92}}, {"branches": 2, "range_cm-1": [148, 160], "kinetic_energy_percent": {"Br": 99}}, {"branches": 4, "range_cm-1": [170, 220], "kinetic_energy_percent": {"Br": 53, "Te": 47}}], "zero_point_energy_meV_per_atom": 15.9, "vibrational_free_energy_meV_per_atom": {"50 K": 13, "100 K": 3, "200 K": -33, "298 K": -81, "600 K": -272, "1000 K": -586}, "vibrational_entropy_J_per_K_mol_atoms": {"50 K": 12.8, "100 K": 26.0, "200 K": 41.9, "298 K": 51.5, "600 K": 68.8, "1000 K": 81.5}, "isochoric_heat_capacity_J_per_K_mol_atoms": {"50 K": 16.0, "100 K": 21.5, "200 K": 23.9, "298 K": 24.5, "600 K": 24.8, "1000 K": 24.9}, "isochoric_specific_heat_at_298_K_J_per_g_K": 0.252, "mean_on_site_force_constant_N_per_m": {"Cs": 20, "Te": 180, "Br": 48}, "rms_displacement_along_one_axis_at_298_K_Å": {"Cs": 0.176, "Te": 0.129, "Br": 0.169}, "rms_displacement_along_one_axis_at_0_K_Å": {"Cs": 0.053, "Te": 0.04, "Br": 0.057}}, "ground_state": {"method": "r²SCAN+rVV10", "program": "dft", "energy_above_hull_meV_per_atom": 0, "magnetic_order": "none"}, "notes_on_the_results": {"notes": ["The zone's boundary is listed only where a wave doubles the cell. The softest mode there has 55% of its kinetic energy on Br, 28% on Cs and 18% on Te, and moves the atoms mostly across the wavevector. Te moves furthest."]}, "run_times": {"this_property": ["r²SCAN+rVV10 single point, 5 runs (9 atoms, 4×4×4 k-mesh): 11 to 25 s each on 4 vCPUs (AMD EPYC), summing to 1.8 min.", "r²SCAN+rVV10 single point, 18 runs: from 10 s (18 atoms, 32 k-points) to 26 s (36 atoms, 16 k-points) on 16 vCPUs (AMD EPYC), summing to 5.2 min.", "r²SCAN DFPT permittivity and Born charges with their ground state (9 atoms, 4×4×4 k-mesh, further k-points of its own for the field's response): 11 s on 16 vCPUs (AMD EPYC).", "phonopy, phonon spectrum and thermal properties from given force constants (9 atoms): 2 s on 4 vCPUs (Intel Xeon).", "phonopy, phonon density of states from given force constants (9 atoms): 2 s on 4 vCPUs (Intel Xeon).", "phonopy, phonon dispersion from given force constants (9 atoms): 1 s on 4 vCPUs (Intel Xeon).", "Together these used 93 vCPU-minutes."]}}